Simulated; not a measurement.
{"formula": "GaTaO4", "space_group": "P2/c", "property": "point defect", "of": {"defect": "Cl on O's site", "site": ["O", "4g", 0.229, 0.1139, 0.9206]}, "method": {"name": "r²SCAN supercell at one k-point, searched from several starting structures in PBEsol, relaxed in VASP, given its energies by single points in our DFT code, corrected for its size, and set against HSE06's band edges, with VASP's changes of energy in a larger supercell of 192 atoms", "program": "VASP 6.6.1 for the supercells' structures, with our DFT code for their energies, our DFT code for the band edges and the permittivity, and pydefect 0.10.1 for the correction", "known_error": "Twenty donors' levels were 0.15 eV from measured ones on average, but the seven deeper than 0.1 eV were 0.4 off and the worst 1.4; formation energies were 0.5 eV off for Schottky and Frenkel pairs, nearly all in halides, and a like calculation of neutral oxygen vacancies was 0.8 eV off; those tests had no larger supercell. All those tests but the oxygen vacancies' had VASP's energies for the supercells, and not our DFT code's. The cells weren't relaxed again in our DFT code, which would usually change the energies only slightly. A capture's relaxation and emission peak are more sensitive to that."}, "notes": ["The remaining notes are on the crystal's structure and ground state.", "In a wide-gap oxide of Ti, V, Nb, Ta, Mo or W, the gap in r²SCAN is typically 0 to 15% below the measured edge of absorption, by our tests."], "caution": "Some of these results are doubtful; see the notes after them.", "values": {"host_band_gap_eV": 5.14, "stable_charges": [1, 0, -1], "transition_levels": [{"charges": "+1/0", "above_valence_band_eV": 4.15, "below_conduction_band_eV": 0.99, "kind": "electron localised at the defect"}, {"charges": "0/-1", "above_valence_band_eV": null, "below_conduction_band_eV": null}], "formation_energy_with_fermi_level_at_valence_band_top_eV": {"+1": -1.14, "0": 3.01, "-1": 7.75}, "formation_energy_with_fermi_level_in_mid_gap_eV": 1.43, "growth_for_these_energies": {"favours_the_defect": "most", "chemical_potentials_from_elements_at_0_K_eV": {"Cl": -1.82, "O": -3.54}, "in_equilibrium_with": ["elemental Ga", "solid Ta₂O₅ (structure by analogy)", "solid GaCl₂ (structure by analogy)"]}, "unpaired_electrons": {"+1": 0, "0": 1, "-1": 0}, "capture_of_a_carrier": {"charge_before": 0, "captures": "hole", "zero_phonon_line_eV": 4.15, "relaxation_energy_eV": 1.15, "mean_phonon_energy_meV": 66, "huang_rhys_factor": 17.4, "classical_barrier_to_nonradiative_capture_eV": 1.97, "emission_peak_if_radiative_eV": 3.01, "emission_width_at_300_K_eV": 0.7}}, "structure": {"cell": {"a": 4.595, "b": 5.574, "c": 4.966, "beta": 90.53}, "sites": [["Ga", "2e", 0, 0.1617, 0.25], ["Ta", "2f", 0.5, 0.6797, 0.25], ["O", "4g", 0.229, 0.1139, 0.9206], ["O", "4g", 0.2718, 0.386, 0.4194]], "relaxed_in": "r²SCAN", "starting_structure": "a calculated one from the Materials Cloud three-dimensional crystals database, as copied in the data set Massive Atomic Diversity"}, "ground_state": {"method": "r²SCAN", "program": "our DFT code", "energy_above_hull_meV_per_atom": 0, "magnetic_order": "none"}, "notes_on_the_results": {"notes": ["Charges from +1 to −1 were calculated, in a supercell of 96 atoms whose images lie 10.7 Å apart. There, at one mean-value k-point, away from Γ, VASP relaxed 24 defect structures with PBEsol, and then, with r²SCAN, the best at each charge that the defect held. A relaxation stops, often at its first step in the second functional, once it is predicted to gain under 4 meV more in the first or 8 meV in the second, and that gain is counted. One that runs out of steps may have up to 50 meV left. The size correction (after Kumagai and Oba) uses a static permittivity of 19 to 26 by axis. Each of two sites of O had its own search through the charges. The numbers here are for the site O1, on which the defect costs least in r²SCAN, to within 0.05 eV, at a charge of 0.", "Aligned by the mean electrostatic potential, HSE06's valence-band top lies 0.75 eV below r²SCAN's, and its conduction-band bottom 0.32 eV above r²SCAN's, whose gap is 4.07 eV with the supercell's settings. These values leave out spin–orbit coupling, which hardly changes the ground state's gap. Unless it is said below, a deep level stays put while those edges move, so its depth changes by that edge's shift.", "The formation energies and levels are from single points in our DFT code with r²SCAN, at the same k-point, on the structures that VASP relaxed: the perfect cell's and the defect's at charges of +1, 0 and −1, and also as the trapped electron distorts it. The elements' energies are our DFT code's too, as the chemical potentials are. The structures, the spins, the orbitals that decide which states count, the changes in the larger supercell and the relaxation that follows a capture are VASP's. So are r²SCAN's own gap and band edges above, and the energy by which the perfect crystal traps a carrier, which therefore compares only roughly with the energies here. Any other structure's energy is VASP's, plus the two codes' difference at the nearest of those charges.", "With r²SCAN, VASP also relaxed the states that are stable or nearly so in a larger supercell, of 192 atoms whose images lie 13.5 Å apart, and corrected them likewise. That changed their energies by 0.00 eV at +1, −0.02 eV at 0, 0.00 eV at 0 with the electron trapped and +0.02 eV at −1. The results include those changes, while the structures, the relaxation that follows a capture and any other state's energy are the first cell's. Counting from the valence-band top, the first cell alone gave (+1/0) at 4.15 eV; (0/−1) unsettled at 4.72 eV.", "At the level (+1/0) the electron is localised on a pair of Ta that were 3.03 Å apart. Its energy is taken from the orbital that it fills, in the distorted cell with that orbital empty, since r²SCAN would spread it out, and moves with the conduction-band bottom from r²SCAN to HSE06. The level (0/−1) isn't settled, since if the localised electron comes out too deep, it comes out too near the conduction band. The crossing (+1/−1) doesn't depend on that, and lies 4.44 eV above the valence-band top.", "At a charge of +1, it has 2 Ga at 2.26 to 2.30 Å, 2 Ta at 2.36 to 3.03 Å and 1 O at 2.70 Å, where O had 2 Ta at 1.90 to 3.17 Å, 2 Ga at 1.97 to 2.04 Å and 1 O at 2.59 Å. At a charge of −1, it has 2 Ga at 2.28 Å, 2 Ta at 2.36 to 3.04 Å and 1 O at 2.72 Å, where O had 2 Ta at 1.90 to 3.17 Å, 2 Ga at 1.97 to 2.04 Å and 1 O at 2.59 Å. At a charge of 0 the defect has the localised electron. It is shared by two Ta, which close from 3.03 to 2.82 Å and hold 38% and 29% of its orbital.", "At a charge of 0 the defect can capture a hole from the valence-band top, which frees 4.15 eV. The atoms then move, by 3.0 amu^½ Å in mass-weighted distance, and give 1.15 eV to phonons, so the emission peaks at 3.01 eV. Of that relaxation, 0.32 eV is the correction for the cell's size, mostly for the ions' polarisation beyond it. The motion and its forces are only those within the cell. By the forces that set off that motion, the phonons' mean energy is 66 meV, and so the Huang–Rhys factor is 17. That makes the band 0.65 eV wide at half its height in the cold, and 0.70 eV at 300 K. The two states' parabolas cross 2.0 eV up, which is the classical barrier to capture without light. Any error in HSE06's gap passes into these energies. Stiff modes rule the phonons' mean energy, so the Huang–Rhys factor is a lower bound. The hole is taken from its band's edge, though by this method it first traps itself in this crystal, by 0.68 eV, which would lower the zero-phonon line by as much. In our tests in GaN, this method's emission peaks were 0.15 to 0.9 eV too low.", "The levels on the other site are only for information, and are from r²SCAN's energies in the first supercell, counted from HSE06's valence-band top. On O2 it costs 0.17 eV less in mid-gap, and has (+1/0) at 4.49 eV; (0/−1) unsettled at 5.02 eV.", "By this method an electron also traps itself in the perfect crystal, by 0.27 eV, so no more than the rest of its depth binds it to the defect.", "These numbers aren't settled, and are only for information. Counted from the valence-band top, the runs put the level (0/−1) at 4.73 eV.", "Cl₂ and O₂ are taken as no richer than at 1000 K and 1 bar, and all else is at 0 K. With the Fermi level less than 1.14 eV above the valence-band top its energy is below zero, so it would form until it had pushed the Fermi level back.", "The charge 0 is stable by only 0.29 eV, which is within this method's error, so it may not be stable at all. Only the nearest neighbours are listed, so longer bonds may be left out. An element's sites are numbered in the order in which the structure lists them. In such a compound of Ta, HSE06's gap may be too wide as well as too narrow, and the levels' depths err with it. The edges' error also passes into the formation energies of charged states, and of those with a shallow or localised carrier."]}, "run_times": {"this_property": ["Our DFT code, r²SCAN single point (12 atoms, 72 k-points): 7 s on 4 vCPUs (Intel Xeon 6975P-C).", "Our DFT code, HSE06 single point with band energies (12 atoms, 48 k-points, bands at 11 k-points): 92 s on 16 vCPUs (AMD EPYC).", "Our DFT code, r²SCAN single point with band energies (12 atoms, 160 k-points, bands at 4 k-points): 10 s on 4 vCPUs (AMD EPYC).", "Our DFT code, r²SCAN DFPT Γ-point phonons, permittivity and Born charges with their ground state (12 atoms, 72 k-points, further k-points of its own for the field's response): 22 s on 16 vCPUs (AMD EPYC).", "pydefect, finite-size charge corrections, 36 runs: 2 to 4 s each on 4 vCPUs, summing to 85 s.", "Our DFT code, r²SCAN single point, 5 runs (96 atoms, 1 k-point): from 28 s (charged cell) to 79 s on 4 vCPUs (Intel Xeon), summing to 3.8 min.", "Our DFT code, r²SCAN single point with band energies (12 atoms, 160 k-points, bands at 18 k-points): 16 s on 4 vCPUs (Intel Xeon).", "Its runs, timed or not, include those on the perfect crystal, and any on an element, but not those behind its hull of competing phases."]}}